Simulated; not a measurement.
{"formula": "WN", "space_group": "Pm-3m", "property": "Raman spectrum", "method": {"name": "harmonic modes at Γ, from force constants by perturbation theory in r²SCAN", "program": "The DFT code, with our own scripts for the modes and their symmetries", "known_error": "In our tests on 8 metals, half of 23 measured Raman lines were met within 2.1%, but three were 13 to 15% off."}, "notes": ["The k-points can move a metal's low modes far: in our tests a denser mesh raised one by half in one metal, and made a large imaginary one real in another.", "The values leave out spin–orbit coupling."], "structure": {"cell": {"a": 4.101}, "sites": [["W", "3c", 0, 0.5, 0.5], ["N", "3d", 0.5, 0, 0]], "relaxed_in": "r²SCAN", "starting_structure": "a calculated one from the Open Quantum Materials Database"}, "values": {"lines_allowed_by_symmetry": 0, "strongest_line_cm-1": null, "strongest_line_percent_of_area": null, "strongest_line_efficiency_1e-9_per_cm_per_sr": 0, "total_efficiency_1e-9_per_cm_per_sr": 0, "lines": [], "optical_modes_by_where_symmetry_allows_them": {"infrared": "3T1u", "neither Raman nor infrared": "2T2u"}}, "ground_state": {"method": "r²SCAN", "program": "dft", "energy_above_hull_meV_per_atom": 0, "magnetic_order": "none"}, "notes_on_the_results": {"notes": ["There is no first-order Raman line. Weaker scattering by pairs of phonons isn't calculated.", "A separate calculation of its harmonic spectrum, by frozen waves, found no imaginary mode at its own wavevectors."]}, "run_times": {"this_property": ["r²SCAN DFPT Γ-point phonons with their ground state (6 atoms, 1,372 k-points): 64 s on 16 vCPUs (AMD EPYC)."]}}